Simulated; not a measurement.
{"material": "amorphous Nb₀.₅Zr₀.₅O₁.₃₇N₀.₅₉ on monolayer WSe₂", "family": "amorphous insulators on monolayer channels", "design": {"channel": "WSe2", "host": "Nb", "guest": "Zr", "share": 0.5, "nitrogen": 0.3}, "what": "one periodic stack of amorphous Nb₀.₅Zr₀.₅O₁.₃₇N₀.₅₉ and monolayer WSe₂, with two interfaces", "formula": "Nb20W12Zr20H8N24O58Se24", "method": "A stack is periodic, with one perfect trigonal prismatic sheet of 12 formula units between the two faces of a film of the insulator. The film was melted and quenched alone by the learned potential PET-MAD, with every mass set to 25 u, and four hydrogens on each face, which extra anions balance (two H₂O in an oxide). Restraints kept it within 21 Å, the anions apart, and each hydrogen on an anion near its face. That potential, with D3's dispersion, laid the sheet on the film and set the stack's height. Then r²SCAN+rVV10 relaxed its atoms for up to about eight steps at Γ, and r²SCAN at one other k-point lined up the sheet and the film's middle by the potentials at their atoms. The insulator's edges are medians over 6 cells of the glass alone, which PET-MAD quenched and r²SCAN relaxed. They are from PBE0 with 1/ε∞ of exact exchange, in one snapshot of PET-MAD's zero-point and 300 K vibrations. The sheet is cut from the 2H crystal, as r²SCAN+rVV10 relaxes that. Its edges are the free sheet's in HSE06, each moved as spin–orbit coupling moves r²SCAN's. The code is our DFT code, but for the crystal, the spin–orbit shifts and the glass's ε∞, which are VASP's.", "check_against_measurements": {"summary": "This method failed its check, against 20 barriers for holes by photoemission on MoS₂ and WS₂ of one or more layers. A change of insulator was 1.31 eV off (root mean square), where 0.5 was allowed and predicting no change gives 1.28. The values were 1.0 eV off, and the worst, one each of TiO₂ and ZnO, 2.5 eV. Three changes of channel on silica were 0.95 eV off, against 0.57. Six conduction edges by internal photoemission were from 0.4 eV too low to 1.4 eV too high. These figures are from before hydrogen was tethered to the anions in the melt. The channel's gap, which the barrier for electrons subtracts, is unchecked, as are the density, the permittivity and the bonds.", "properties": {}}, "caveats": ["The barriers rest on the dipoles of the film's faces, which the potential and the assumed amount of hydrogen set, and the standard errors leave that out. The potential feels no long-range field, and nothing keeps a film unpolarised. So a stack's barriers are for the film's middle, between faces whose own can differ by 2 eV. An insulator that is grown on a sheet may meet it quite differently, and its screening of the sheet's gap isn't included.", "A stack has a gap if r²SCAN gives it over 0.3 eV at its one k-point. The others are averaged in, and the mean is unsound if they are the majority.", "By our own rule, a cell is partly crystallised if its cations' strongest Bragg peak is over half a perfect crystal's. Glassy ones have 0.15 to 0.4 of it, and some lie between.", "The hybrid's gaps of these glasses can miss those of real films by about 2 eV either way. Silica's is 9.9 eV against a measured 8.9 (Afanas'ev and Stesmans, 2000).", "The quick quench leaves defects in some films, such as molecules of water, or silicon with under four anions."], "this_stack": {"electron_barrier_ev": 0.007, "hole_barrier_ev": 1.63, "r2scan_gap_at_one_k_point_ev": 1.779}, "mean_of_all_stacks": {"electron_barrier_ev": -0.256, "hole_barrier_ev": 1.893, "percent_with_a_gap": 100.0}, "partly_crystallised": false, "strongest_bragg_peak_of_the_cations": 0.286, "closest_pair_across_without_hydrogen": {"atoms": "Se–O", "angstrom": 2.98}, "hydrogens_on_no_anion": 0, "oxygens_with_two_or_more_hydrogens": 0, "quench_ps": 14.4, "structure_from_learned_potential": {"lattice_angstrom": [[11.424, 0.0, 0.0], [-5.712, 9.894, 0.0], [0.0, 0.0, 24.679]], "sites_fractional": [["W", 0.1392, 0.6598, 0.074], ["Se", 0.8049, 0.3258, 0.0068], ["Se", 0.8045, 0.3259, 0.142], ["W", 0.3045, 0.9936, 0.0733], ["Se", 0.971, 0.6591, 0.0078], ["Se", 0.9738, 0.6597, 0.1408], ["W", 0.1375, 0.1594, 0.0743], ["Se", 0.8038, 0.8257, 0.008], ["Se", 0.8039, 0.8245, 0.1426], ["W", 0.304, 0.4919, 0.0747], ["Se", 0.9703, 0.1586, 0.0072], ["Se", 0.972, 0.1597, 0.1423], ["W", 0.4713, 0.8261, 0.0744], ["Se", 0.1373, 0.4921, 0.0077], ["Se", 0.138, 0.4932, 0.1419], ["W", 0.4699, 0.3246, 0.0738], ["Se", 0.1366, 0.9922, 0.0066], ["Se", 0.1391, 0.9936, 0.1415], ["W", 0.637, 0.6588, 0.075], ["Se", 0.3039, 0.3259, 0.0067], ["Se", 0.3041, 0.3255, 0.1418], ["W", 0.8046, 0.9929, 0.0753], ["Se", 0.4712, 0.6588, 0.0073], ["Se", 0.4696, 0.6589, 0.1422], ["W", 0.6382, 0.1594, 0.0742], ["Se", 0.3052, 0.8258, 0.0063], ["Se", 0.3043, 0.8281, 0.1404], ["W", 0.8046, 0.4917, 0.0743], ["Se", 0.4721, 0.1595, 0.0064], ["Se", 0.4705, 0.1587, 0.1411], ["W", 0.9715, 0.8266, 0.0749], ["Se", 0.6382, 0.493, 0.0071], ["Se", 0.6359, 0.4901, 0.1408], ["W", 0.9709, 0.3254, 0.0748], ["Se", 0.6387, 0.9923, 0.0074], ["Se", 0.6368, 0.9925, 0.1421], ["O", 0.1773, 0.2323, 0.4945], ["O", 0.5209, 0.0681, 0.5469], ["O", 0.512, 0.012, 0.7974], ["O", 0.2776, 0.9675, 0.7901], ["N", 0.5422, 0.8139, 0.5701], ["O", 0.7188, 0.87, 0.3885], ["N", 0.2197, 0.7879, 0.7104], ["Zr", 0.7247, 0.2011, 0.5238], ["N", 0.2804, 0.6484, 0.4969], ["Zr", 0.7404, 0.8679, 0.5835], ["Nb", 0.1135, 0.0707, 0.4435], ["N", 0.7377, 0.429, 0.5666], ["Zr", 0.8095, 0.5368, 0.3943], ["Nb", 0.1616, 0.0255, 0.5899], ["Zr", 0.5926, 0.6689, 0.3797], ["O", 0.4443, 0.7345, 0.7324], ["O", 0.0158, 0.4188, 0.7842], ["Zr", 0.126, 0.0097, 0.3114], ["Zr", 0.4131, 0.5427, 0.7086], ["O", 0.4818, 0.2511, 0.777], ["N", 0.4132, 0.456, 0.6253], ["N", 0.3046, 0.6337, 0.6445], ["Nb", 0.4166, 0.3898, 0.4367], ["Zr", 0.154, 0.9396, 0.7239], ["O", 0.336, 0.9771, 0.8902], ["O", 0.3925, 0.4483, 0.7807], ["Nb", 0.1583, 0.4607, 0.6328], ["O", 0.7779, 0.16, 0.4376], ["O", 0.2127, 0.4598, 0.8899], ["Zr", 0.6546, 0.4016, 0.7405], ["N", 0.2625, 0.4714, 0.2782], ["Zr", 0.8144, 0.9033, 0.7152], ["Zr", 0.0061, 0.1752, 0.5424], ["O", 0.2269, 0.1411, 0.7333], ["O", 0.0537, 0.6979, 0.492], ["Nb", 0.4126, 0.8253, 0.5173], ["O", 0.9325, 0.3117, 0.5376], ["O", 0.3408, 0.8465, 0.5878], ["Nb", 0.2972, 0.2601, 0.7905], ["N", 0.2729, 0.7326, 0.8209], ["O", 0.177, 0.8855, 0.2735], ["O", 0.9971, 0.6815, 0.3797], ["O", 0.8084, 0.0169, 0.641], ["O", 0.7787, 0.0538, 0.5349], ["O", 0.8226, 0.6142, 0.2442], ["O", 0.9564, 0.9636, 0.5587], ["N", 0.4174, 0.6761, 0.3571], ["Nb", 0.7485, 0.9582, 0.4549], ["O", 0.866, 0.1038, 0.7391], ["O", 0.9762, 0.9069, 0.6915], ["O", 0.7856, 0.6169, 0.4707], ["O", 0.1171, 0.2442, 0.799], ["O", 0.0582, 0.6335, 0.8829], ["N", 0.3564, 0.1712, 0.5699], ["Nb", 0.4799, 0.8086, 0.6429], ["O", 0.4616, 0.5963, 0.447], ["O", 0.3663, 0.7819, 0.2535], ["Nb", 0.8502, 0.7052, 0.8138], ["O", 0.1808, 0.9991, 0.508], ["O", 0.603, 0.2408, 0.8753], ["O", 0.0932, 0.1205, 0.3727], ["Nb", 0.3193, 0.3322, 0.5706], ["N", 0.5982, 0.687, 0.2848], ["O", 0.3313, 0.9131, 0.4708], ["O", 0.0311, 0.7859, 0.7849], ["Nb", 0.4045, 0.6503, 0.2821], ["N", 0.9594, 0.8066, 0.8875], ["O", 0.0902, 0.4449, 0.4385], ["Zr", 0.049, 0.5146, 0.5113], ["O", 0.9884, 0.8759, 0.4478], ["O", 0.3341, 0.1923, 0.4336], ["Zr", 0.1646, 0.828, 0.8537], ["N", 0.1429, 0.182, 0.604], ["Zr", 0.8478, 0.4116, 0.6365], ["O", 0.8136, 0.3819, 0.3551], ["Nb", 0.0362, 0.2941, 0.7439], ["O", 0.553, 0.3022, 0.6533], ["O", 0.2118, 0.194, 0.2825], ["N", 0.0462, 0.5452, 0.6037], ["N", 0.9235, 0.9253, 0.2821], ["O", 0.0071, 0.3004, 0.3459], ["N", 0.5831, 0.4671, 0.4022], ["O", 0.9513, 0.0832, 0.4626], ["O", 0.5635, 0.9052, 0.4667], ["N", 0.7534, 0.5186, 0.8041], ["O", 0.7196, 0.2088, 0.6106], ["N", 0.8622, 0.4342, 0.4589], ["Nb", 0.2907, 0.5831, 0.421], ["N", 0.2553, 0.9917, 0.6484], ["Zr", 0.4673, 0.115, 0.6252], ["Zr", 0.6274, 0.5093, 0.6259], ["O", 0.7526, 0.8266, 0.4969], ["O", 0.1804, 0.4046, 0.5611], ["Zr", 0.394, 0.1063, 0.4956], ["O", 0.7524, 0.2991, 0.7143], ["N", 0.2806, 0.4064, 0.3902], ["O", 0.0502, 0.8083, 0.5877], ["O", 0.5833, 0.5247, 0.7058], ["O", 0.7946, 0.532, 0.6722], ["N", 0.4854, 0.4101, 0.5149], ["O", 0.3131, 0.1853, 0.8542], ["O", 0.598, 0.2505, 0.4754], ["Zr", 0.1714, 0.7525, 0.6301], ["Nb", 0.4464, 0.1093, 0.8378], ["Nb", 0.9002, 0.3265, 0.4045], ["O", 0.1883, 0.962, 0.3862], ["O", 0.9631, 0.3192, 0.6659], ["Zr", 0.7375, 0.1267, 0.6819], ["Zr", 0.9213, 0.7773, 0.5217], ["N", 0.2006, 0.401, 0.7045], ["O", 0.6342, 0.7777, 0.6628], ["Nb", 0.6673, 0.4375, 0.5005], ["Nb", 0.7808, 0.7359, 0.28], ["Nb", 0.1419, 0.7983, 0.4247], ["O", 0.7529, 0.6893, 0.5822], ["Zr", 0.1368, 0.5423, 0.8442], ["O", 0.7791, 0.6828, 0.3515], ["O", 0.2291, 0.7104, 0.3976], ["Nb", 0.1777, 0.3194, 0.3261], ["N", 0.5291, 0.9864, 0.6747], ["Nb", 0.3666, 0.8398, 0.7602], ["N", 0.768, 0.7916, 0.7823], ["H", 0.1355, 0.7901, 0.2806], ["H", 0.3265, 0.8372, 0.2623], ["H", 0.7633, 0.5329, 0.2242], ["H", 0.8896, 0.9897, 0.2933], ["H", 0.9553, 0.8914, 0.8964], ["H", 0.6631, 0.3325, 0.8628], ["H", 0.2437, 0.4075, 0.9094], ["H", 0.939, 0.751, 0.922]]}, "structure_after_r2scan": {"lattice_angstrom": [[11.424, 0.0, 0.0], [-5.712, 9.894, 0.0], [0.0, 0.0, 24.679]], "sites_fractional": [["W", 0.1137, 0.6438, 0.0787], ["Se", 0.7792, 0.3105, 0.0124], ["Se", 0.7787, 0.3108, 0.148], ["W", 0.2794, 0.9778, 0.0788], ["Se", 0.9453, 0.6435, 0.0122], ["Se", 0.9497, 0.6444, 0.1464], ["W", 0.1125, 0.1444, 0.0801], ["Se", 0.7783, 0.8103, 0.0134], ["Se", 0.7794, 0.8081, 0.1487], ["W", 0.2782, 0.4767, 0.08], ["Se", 0.9444, 0.1432, 0.013], ["Se", 0.9467, 0.1446, 0.1484], ["W", 0.446, 0.8113, 0.0798], ["Se", 0.1114, 0.4754, 0.012], ["Se", 0.1127, 0.4783, 0.1477], ["W", 0.4452, 0.31, 0.0797], ["Se", 0.1121, 0.978, 0.0119], ["Se", 0.1142, 0.9783, 0.1474], ["W", 0.6118, 0.6429, 0.0807], ["Se", 0.2788, 0.3106, 0.0121], ["Se", 0.2791, 0.3108, 0.1478], ["W", 0.7788, 0.9769, 0.0812], ["Se", 0.4459, 0.6436, 0.0126], ["Se", 0.4442, 0.6439, 0.1479], ["W", 0.6123, 0.1438, 0.0801], ["Se", 0.2802, 0.8109, 0.011], ["Se", 0.2779, 0.8112, 0.1461], ["W", 0.779, 0.4772, 0.08], ["Se", 0.4469, 0.1447, 0.0116], ["Se", 0.4445, 0.143, 0.1475], ["W", 0.9468, 0.811, 0.0801], ["Se", 0.6122, 0.4775, 0.0123], ["Se", 0.6112, 0.4751, 0.1478], ["W", 0.9456, 0.3108, 0.0805], ["Se", 0.6137, 0.9777, 0.0126], ["Se", 0.6113, 0.9771, 0.1483], ["O", 0.1859, 0.2388, 0.4921], ["O", 0.5261, 0.0716, 0.5452], ["O", 0.5195, 0.0139, 0.7971], ["O", 0.2862, 0.97, 0.788], ["N", 0.5486, 0.8191, 0.568], ["O", 0.7213, 0.8806, 0.3862], ["N", 0.2282, 0.7941, 0.7072], ["Zr", 0.7307, 0.2043, 0.5219], ["N", 0.2872, 0.6537, 0.4945], ["Zr", 0.7453, 0.8698, 0.5809], ["Nb", 0.1223, 0.0777, 0.4401], ["N", 0.7481, 0.4333, 0.5634], ["Zr", 0.818, 0.5452, 0.3898], ["Nb", 0.1666, 0.0299, 0.5888], ["Zr", 0.5999, 0.6788, 0.38], ["O", 0.4536, 0.7421, 0.7293], ["O", 0.025, 0.4249, 0.7845], ["Zr", 0.1319, 0.0146, 0.3086], ["Zr", 0.4253, 0.5504, 0.7059], ["O", 0.4885, 0.2535, 0.7748], ["N", 0.4195, 0.4577, 0.6229], ["N", 0.3133, 0.6369, 0.6414], ["Nb", 0.4252, 0.3971, 0.435], ["Zr", 0.1593, 0.9424, 0.7224], ["O", 0.3417, 0.9793, 0.8883], ["O", 0.4029, 0.4535, 0.7778], ["Nb", 0.1671, 0.4624, 0.6312], ["O", 0.7853, 0.1667, 0.436], ["O", 0.2321, 0.4758, 0.8941], ["Zr", 0.6613, 0.4055, 0.7381], ["N", 0.267, 0.4829, 0.2776], ["Zr", 0.8208, 0.9054, 0.7127], ["Zr", 0.0136, 0.1818, 0.54], ["O", 0.2301, 0.1431, 0.7323], ["O", 0.0616, 0.7049, 0.49], ["Nb", 0.4219, 0.8324, 0.5161], ["O", 0.9377, 0.3173, 0.5356], ["O", 0.3493, 0.8522, 0.5871], ["Nb", 0.3071, 0.2651, 0.7885], ["N", 0.2787, 0.7335, 0.8175], ["O", 0.1789, 0.8823, 0.2746], ["O", 0.0063, 0.6915, 0.3765], ["O", 0.8098, 0.0164, 0.6397], ["O", 0.7873, 0.0585, 0.5331], ["O", 0.8246, 0.5977, 0.2558], ["O", 0.9621, 0.9674, 0.5574], ["N", 0.4247, 0.6833, 0.3576], ["Nb", 0.7568, 0.9672, 0.4528], ["O", 0.8756, 0.1084, 0.7372], ["O", 0.9821, 0.9078, 0.6881], ["O", 0.7946, 0.6225, 0.4677], ["O", 0.129, 0.2555, 0.7978], ["O", 0.0715, 0.6388, 0.8841], ["N", 0.3624, 0.1747, 0.5681], ["Nb", 0.4846, 0.8136, 0.6418], ["O", 0.466, 0.5977, 0.4461], ["O", 0.3823, 0.7996, 0.2563], ["Nb", 0.8566, 0.7088, 0.8127], ["O", 0.185, 0.0047, 0.5063], ["O", 0.6086, 0.2473, 0.8726], ["O", 0.0942, 0.121, 0.3694], ["Nb", 0.3259, 0.3362, 0.5677], ["N", 0.603, 0.6895, 0.2829], ["O", 0.3359, 0.9182, 0.4694], ["O", 0.0397, 0.7908, 0.784], ["Nb", 0.413, 0.6612, 0.2822], ["N", 0.9616, 0.8041, 0.8867], ["O", 0.0956, 0.448, 0.4365], ["Zr", 0.0552, 0.5211, 0.5091], ["O", 0.9974, 0.8821, 0.4445], ["O", 0.3397, 0.1971, 0.4317], ["Zr", 0.1705, 0.83, 0.8525], ["N", 0.1485, 0.1878, 0.6025], ["Zr", 0.8557, 0.4142, 0.6341], ["O", 0.8232, 0.3909, 0.3518], ["Nb", 0.0443, 0.3006, 0.743], ["O", 0.5621, 0.3063, 0.6509], ["O", 0.2181, 0.2006, 0.2806], ["N", 0.0545, 0.5478, 0.6013], ["N", 0.9289, 0.9215, 0.2788], ["O", 0.0132, 0.3056, 0.3438], ["N", 0.5898, 0.4678, 0.4002], ["O", 0.9596, 0.0885, 0.4608], ["O", 0.5706, 0.9137, 0.4656], ["N", 0.7592, 0.523, 0.8023], ["O", 0.7263, 0.2111, 0.609], ["N", 0.8703, 0.442, 0.4555], ["Nb", 0.2938, 0.5871, 0.4196], ["N", 0.2625, 0.9987, 0.6468], ["Zr", 0.4735, 0.1192, 0.6235], ["Zr", 0.6366, 0.5143, 0.6227], ["O", 0.7586, 0.832, 0.4934], ["O", 0.187, 0.4075, 0.5586], ["Zr", 0.4008, 0.1122, 0.4936], ["O", 0.7622, 0.3048, 0.7124], ["N", 0.2856, 0.4075, 0.3877], ["O", 0.0587, 0.8145, 0.5851], ["O", 0.5924, 0.5282, 0.7028], ["O", 0.8016, 0.5351, 0.669], ["N", 0.4941, 0.4136, 0.5129], ["O", 0.3187, 0.1866, 0.8515], ["O", 0.6067, 0.2545, 0.4734], ["Zr", 0.1765, 0.7547, 0.6275], ["Nb", 0.4534, 0.1123, 0.8365], ["Nb", 0.9069, 0.3332, 0.4016], ["O", 0.1975, 0.9704, 0.3843], ["O", 0.9717, 0.323, 0.664], ["Zr", 0.7453, 0.1313, 0.6809], ["Zr", 0.9306, 0.7843, 0.5186], ["N", 0.2092, 0.4076, 0.7032], ["O", 0.6367, 0.7735, 0.6594], ["Nb", 0.6781, 0.4428, 0.4974], ["Nb", 0.7836, 0.733, 0.2789], ["Nb", 0.1497, 0.8062, 0.4225], ["O", 0.761, 0.6933, 0.5784], ["Zr", 0.1471, 0.5451, 0.8457], ["O", 0.7841, 0.6949, 0.3529], ["O", 0.235, 0.7151, 0.3955], ["Nb", 0.184, 0.3268, 0.3233], ["N", 0.5365, 0.9906, 0.6739], ["Nb", 0.3748, 0.8459, 0.759], ["N", 0.7752, 0.7947, 0.7801], ["H", 0.134, 0.7886, 0.2856], ["H", 0.3266, 0.8408, 0.2628], ["H", 0.7652, 0.5035, 0.2471], ["H", 0.8956, 0.9897, 0.2818], ["H", 0.9564, 0.8877, 0.897], ["H", 0.6702, 0.3405, 0.8619], ["H", 0.2624, 0.4156, 0.9061], ["H", 0.9407, 0.7464, 0.9207]]}, "definitions": "The barrier for holes is the channel's valence edge less the insulator's, and that for electrons is the insulator's conduction edge less the channel's. By our own rule, the glass's valence edge passes over one filled level for every 20 anions, which in oxides usually puts it 0.2 to 0.7 eV under the highest, and with nitrogen can put it further. Its conduction edge passes over up to as many empty levels that are spread over fewer than ten atoms.", "run_times": ["r²SCAN and HSE06 on the channel in our DFT code, 2 runs (3 to 12 atoms): 24 to 45 s each on 16 vCPUs (AMD EPYC, Intel Xeon).", "melt, quench and vibrations of the glass with PET-MAD, 6 runs (101 atoms): 1,471 to 3,587 s each on 4 vCPUs (AMD EPYC).", "r²SCAN relaxation of the glass in our DFT code, 6 runs (101 atoms): 143 to 1,300 s each on 16 vCPUs (AMD EPYC, Intel Xeon).", "levels of the glass in our DFT code, once with HSE06 and twice with dielectric-dependent PBE0, 6 runs (101 atoms): 214 to 503 s each on 16 vCPUs (AMD EPYC, Intel Xeon).", "melt and quench of the film with PET-MAD, 16 runs (130 atoms): 1,926 to 2,687 s each on 4 vCPUs (AMD EPYC).", "relaxation of the sheet on the film with PET-MAD and D3, 16 runs (166 atoms): 415 to 777 s each on 4 vCPUs (AMD EPYC).", "r²SCAN+rVV10 relaxation of the stack in our DFT code, 16 runs (166 atoms): 71 to 178 s each on 16 vCPUs (AMD EPYC, Intel Xeon)."]}